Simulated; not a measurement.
{"formula": "Hf2RuIn", "space_group": "P4/mmm", "property": "orbital make-up of the electronic states", "method": {"name": "r²SCAN, with Löwdin's projections of the states", "program": "our DFT code", "known_error": "In our tests on 61 crystals, our DFT code and VASP agreed within 0.05 eV on a centre and 1 point on a share nine times in ten, but another choice of orbitals often changes a share by 10 to 60% of itself, and typically moves a centre by 0.1 eV, or by 0.3 for an early metal's d and 0.7 for a metal's p."}, "notes": ["Our DFT code projects the states on free atoms' orbitals, made orthogonal by Löwdin's method, and our own script averages over energy, so counts and shares are approximate.", "A shell's centre is the mean energy of the middle 80% of its filled states, over all its element's atoms, and its marks are the means around their 10% and 90% points. Its count includes its share of the bonds, so a formally empty shell has one too.", "Energies are from the Fermi level, and states are counted down to −12 eV, or −17 for Hf 5d, In 5s and In 5p. A shell may have gaps between its marks, so its centre is a mean and needn't be a level. Weight in a distant band can pull a mark far out, and the centre too.", "Densities of states are of both spins, and are converged to about 5%, except beside narrow peaks and in dips. Those at the Fermi level are averaged over about 0.1 eV, so beside a steep edge they take in its tail.", "The rest of the states lies in shells that aren't named, such as most elements' outer s, or in no orbital, as between the atoms. Most metals' empty p shells aren't projected on, so their neighbours' counts and shares take in part of that weight.", "These states are calculated without spin–orbit coupling, which would split Hf 5d and In 5p."], "values": {"filled_shells": {"Hf 5d": {"electrons_per_atom": 2.9, "centre_eV": -2.61, "lower_mark_eV": -4.9, "upper_mark_eV": -0.4}, "Ru 4d": {"electrons_per_atom": 7.3, "centre_eV": -3.04, "lower_mark_eV": -4.5, "upper_mark_eV": -1.6}, "In 5s": {"electrons_per_atom": 1.0, "centre_eV": -6.31, "lower_mark_eV": -8.9, "upper_mark_eV": -2.9}, "In 5p": {"electrons_per_atom": 2.4, "centre_eV": -3.08, "lower_mark_eV": -7.1, "upper_mark_eV": -0.8}}, "states_at_the_fermi_level_per_eV_per_atom": 0.66, "mean_states_per_eV_per_atom_in_ranges_from_the_fermi_level": {"−1.5 to 0 eV": 0.53, "−0.3 to 0 eV": 0.59, "0 to 0.3 eV": 0.71, "0 to 1.5 eV": 0.85}, "shares_at_the_fermi_level_percent": {"Hf 5d": 70, "Ru 4d": 13, "In 5p": 8, "the rest": 9}, "states_at_the_fermi_level_per_eV_per_atom_of_its_element": {"Hf 5d": 0.93, "Ru 4d": 0.34, "In 5s": 0.011, "In 5p": 0.2}}, "structure": {"cell": {"a": 3.136, "c": 7.912}, "sites": [["Hf", "2g", 0, 0, 0.2103], ["Ru", "1c", 0.5, 0.5, 0], ["In", "1d", 0.5, 0.5, 0.5]], "relaxed_in": "r²SCAN", "starting_structure": "a calculated one from the Alexandria database"}, "ground_state": {"method": "r²SCAN", "program": "our DFT code", "energy_above_hull_meV_per_atom": 101, "magnetic_order": "none"}, "notes_on_the_results": {"notes": ["Within 1.5 eV of the Fermi level the density of states, per eV and atom and averaged over about 0.1 eV, is highest (1.12) at +1.30 eV. Within 1.5 eV of the Fermi level it is lowest (0.36) at −0.65 eV."]}, "run_times": {"this_property": ["Our DFT code, r²SCAN single point with density of states (4 atoms, 605 k-points, 3,969-point k-mesh for the density of states): 42 s on 4 vCPUs (Intel Xeon)."]}}